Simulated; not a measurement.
{"formula": "CuPdS2", "space_group": "Pmna", "property": "relaxed structure and formation energy", "method": {"name": "r²SCAN", "program": "dft", "known_error": "On compounds other than oxides and halides in our tests, it missed measured formation enthalpies by 0.06 eV per atom and volumes by 1.6% on average. Its competing phases and elements may have used any of our builds. Put on one zero, their energies agreed within 0.13 meV per atom in nine of ten, but about one magnetic run in fifty ended in another state."}, "notes": ["A learned potential took the relaxation's first steps, and DFT finished it. No distortion of lower symmetry was looked for, except any that an order of spins or orbitals brings, so the crystal may be unstable against one.", "The hull is built from a list of measured and predicted phases of these elements, in the same method. Most of those were relaxed by a learned potential and then loosely by DFT, which in a few left the potential's cell as it was.", "In our tests the cohesive energies of 22 transition metals missed by 0.4 eV per atom on average, and a compound carries its elements' errors in proportion.", "The states at the Fermi level are averaged over about 0.1 eV.", "Our list of phases has no other structure of this formula, so none was compared."], "structure": {"cell": {"a": 6.075, "b": 4.818, "c": 5.016}, "sites": [["Cu", "2a", 0, 0, 0], ["Pd", "2c", 0.5, 0.5, 0], ["S", "4g", 0.25, 0.2417, 0.25]], "relaxed_in": "r²SCAN", "before_relaxation": {"source": "a calculated one, made by putting other elements into a structure from the Materials Project or the Crystallography Open Database and relaxing it with the learned potential PET-OMat", "space_group": "Pmna", "cell": {"a": 6.027, "b": 4.971, "c": 5.034}, "sites": [["Cu", "2a", 0, 0, 0], ["Pd", "2c", 0.5, 0.5, 0], ["S", "4g", 0.25, 0.2441, 0.25]]}}, "values": {"formation_energy_eV_per_atom": -0.345, "energy_above_hull_meV_per_atom": 35, "cohesive_energy_eV_per_atom": 3.82, "band_gap_eV": 0.0, "states_at_fermi_level_per_eV_per_atom": 0.29, "unenhanced_sommerfeld_coefficient_mJ_per_K2_per_mol_of_atoms": 0.67, "density_g_per_cm3": 5.3, "volume_Å3_per_atom": 18.35, "magnetic_order": "none", "dimensions_of_bonding": 3, "is_polar": false, "nearest_neighbours_Å": {"Cu–S": 2.29, "Pd–S": 2.33}, "neighbours": {"Cu": "4 S at 2.29 Å [CuS₄ square, angles 83 to 97°]", "Pd": "4 S at 2.33 Å [PdS₄ square, angles 81 to 99°]", "S": "2 Cu at 2.29 Å and 2 Pd at 2.33 Å"}, "shortest_distances_of_other_pairs_Å": {"Cu–Pd": 3.48, "Cu–Cu": 3.94, "Pd–Pd": 3.94}, "lowest_mixture_of_other_formulas": [{"formula": "PdS", "space_group": "P4_2/m", "share_of_atoms": 0.5, "formation_energy_eV_per_atom": -0.467, "structure_is_from": "the Materials Project"}, {"formula": "CuS", "space_group": "R-3m", "share_of_atoms": 0.5, "formation_energy_eV_per_atom": -0.293, "structure_is_from": "our own calculations"}], "energy_above_that_mixture_meV_per_atom": 35}, "notes_on_the_results": {"notes": ["Through its 4 S, Cu shares edges with 2 Pd, and corners with 4 Cu (Cu–S–Cu 119°) and 4 Pd. Through its 4 S, Pd shares edges with 2 Cu, and corners with 4 Cu and 4 Pd (Pd–S–Pd 115°).", "The formation energy is relative to fcc Cu, fcc Pd (ferromagnetic in r²SCAN, unlike the real metal; the moments lower that metal by about 10 meV per Pd atom) and orthorhombic S₈.", "The CuS in the mixture lies 8 meV per atom below a measured form, which is in space group P6_3/mmc (COD 9009723).", "No lower state came from starting with parallel or opposed spins.", "Its electrons could fill whole bands, but these overlap the next by at least 1.57 eV."]}, "run_times": {"relaxation_and_ground_state": ["r²SCAN single point, 9 runs: from 5 s (8 atoms, 200 k-points, light settings) to 34 s (16 atoms, 120 k-points, spin-polarised, light settings) on 4 vCPUs, summing to 2.2 min.", "r²SCAN single point, 5 runs: from 5 s (8 atoms, 588 k-points) to 40 s (16 atoms, 108 k-points, spin-polarised, light settings) on 16 vCPUs, summing to 69 s.", "r²SCAN relaxation (8 atoms, 240 k-points, 6 steps): 28 s on 4 vCPUs (Intel Xeon Platinum 8488C).", "r²SCAN single point with band energies (8 atoms, 300 k-points, bands at 270 k-points): 20 s on 4 vCPUs (Intel Xeon 6975P-C).", "Together these used 30 vCPU-minutes."]}}